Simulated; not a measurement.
{"formula": "YCuW2O8", "space_group": "P-1", "property": "point defect", "of": {"defect": "Nb on W's site"}, "method": {"name": "HSE06 supercell at one k-point, with the atoms held where r²SCAN left them after a search in PBEsol, and corrected for its size", "program": "VASP 6.6.1, with our DFT code for the band gap and the permittivities, and pydefect 0.10.1 for the correction", "known_error": "Only two deep acceptors' levels were checked, which were 0.06 and 0.13 eV deeper than measured; it binds localised holes less deeply than our study in r²SCAN, by up to 2 eV in the widest gaps."}, "notes": ["Charges from +1 to −1 were calculated, in a supercell of 72 atoms whose images lie 10.0 Å apart. There, at one mean-value k-point, away from Γ, VASP relaxed ten defect structures with PBEsol, and then, with r²SCAN, the best at each charge that the defect held. A relaxation stops, often at its first step in the second functional, once it is predicted to gain under 4 meV more in the first or 8 meV in the second, and that gain is counted. One that runs out of steps may have up to 50 meV left. The size correction (after Kumagai and Oba) uses a static permittivity of 12 to 23 by axis.", "Where Nb has a partly filled d or f shell, its levels are less sure, since its structures and spins come from semilocal functionals, and a hybrid too can misplace such a shell.", "Only the nearest neighbours are listed, so longer bonds may be left out.", "The remaining notes are on the crystal's structure and ground state.", "A real form can lie above another if it is made at high pressure or temperature. DFT can also misrank two forms, as r²SCAN puts rutile above anatase, and hcp Co above bcc.", "r²SCAN binds monovalent Cu in oxides too weakly against divalent Cu and the metal, by about 0.1 eV for each Cu atom in our test against measurement. So it makes Cu₂O unstable against CuO and Cu, though the real one is stable.", "r²SCAN puts Cu's and Ag's filled d levels too high, so such a compound's gap is typically 0.8 to 1.5 eV too narrow, and can close."], "caution": "Some of these results are doubtful; see the notes after them.", "values": {"host_band_gap_eV": 2.36, "stable_charges": [0, -1], "further_charges_may_be_stable": true, "transition_levels": [{"charges": "0/-1", "above_valence_band_eV": 0.66, "below_conduction_band_eV": 1.7}]}, "structure": {"cell": {"a": 4.999, "b": 6.013, "c": 6.038, "alpha": 109.62, "beta": 91.91, "gamma": 113.13}, "sites": [["Y", "1a", 0, 0, 0], ["Cu", "1f", 0.5, 0, 0.5], ["W", "2i", 0.2439, 0.4799, 0.6714], ["O", "2i", 0.007, 0.255, 0.7868], ["O", "2i", 0.0323, 0.6935, 0.6685], ["O", "2i", 0.457, 0.2958, 0.5242], ["O", "2i", 0.4906, 0.2662, 0.0717]], "relaxed_in": "r²SCAN", "starting_structure": "a calculated one from the Materials Project"}, "ground_state": {"method": "r²SCAN", "program": "our DFT code", "energy_above_hull_meV_per_atom": 21, "magnetic_order": "none"}, "notes_on_the_results": {"notes": ["VASP then ran HSE06 on two of the defect's structures and on the perfect cell, with the atoms held. Those are the states that were stable in r²SCAN or might become so, with any other spin that lay lowest in PBEsol but that neither of the two could hold, and the hybrid hasn't tested any other charge. The valence-band top is the perfect cell's highest level, moved by r²SCAN's step from its k-point to the true top, and the gap of 2.4 eV is HSE06's by our DFT code. These values leave out spin–orbit coupling, which narrows the ground state's gap by 0.03 eV.", "As the Fermi level rises through the gap, the defect's charge goes from 0 to −1. (0/−1) lies 0.66 eV above the valence-band top and 1.70 eV below the conduction-band bottom. No positive state was found to be stable in the gap (but no starting structure put a second hole into the first one's distortion).", "Counting from the valence-band top, the study from r²SCAN's energies, in the same gap, has (0/−1) at 0.69 eV. That study's energy at a charge of 0 isn't plain r²SCAN's, whose self-interaction tends to spread a carrier. The trapped hole's energy is taken from its orbital, as calculated in the same structure without that carrier.", "At a charge of −1, it has 5 O at 1.85 to 2.22 Å, where W had 5 O at 1.77 to 2.11 Å. At a charge of 0, with one unpaired electron and 75% of the atoms' spin on one Cu, it has 5 O at 1.84 to 2.21 Å, where W had 5 O at 1.77 to 2.11 Å.", "At a charge of 0, HSE06 leaves a force of 1.4 eV/Å, net of any in the perfect cell, on an atom, so that state might gain up to some tenths of an eV by relaxing. With self-interaction taken out, the study in r²SCAN traps a hole 0.69 eV from the valence-band top, at a charge of 0. Methods can differ by half an eV or more on such a carrier, even on one structure.", "The remaining notes are on the crystal's structure and ground state.", "Another structure of this formula, a measured one (COD 2002699) in space group P2/c, lies 6 meV per atom below the crystal."]}, "run_times": {"this_property": ["Our DFT code, r²SCAN single point (12 atoms, 64 k-points): 11 s on 4 vCPUs (Intel Xeon).", "Our DFT code, HSE06 single point with band energies (12 atoms, 120 k-points, bands at 4 k-points): 2.4 min on 16 vCPUs (Intel Xeon).", "Our DFT code, r²SCAN single point with band energies (12 atoms, 150 k-points, bands at 4 k-points): 19 s on 4 vCPUs (Intel Xeon).", "Our DFT code, r²SCAN DFPT Γ-point phonons, permittivity and Born charges with their ground state (12 atoms, 120 k-points, further k-points of its own for the field's response): 53 s on 16 vCPUs (AMD EPYC).", "pydefect, finite-size charge corrections, 17 runs: 1 to 4 s each on 4 vCPUs, summing to 37 s.", "Its runs, timed or not, include those on the perfect crystal, and the semilocal search for the defect's structures."]}}